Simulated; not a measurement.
{"formula": "Ba2CuAs3", "space_group": "Fmmm", "property": "band gap", "method": {"name": "HSE06, without phonons or spin–orbit coupling", "program": "dft", "known_error": "In our tests HSE06 closed several narrow gaps, of up to 0.3 eV, and an optical one of 0.75 eV. A zero can also be false where the real crystal has a lower symmetry."}, "structure": {"cell": {"a": 9.242, "b": 9.448, "c": 14.781}, "sites": [["Ba", "8f", 0.25, 0.25, 0.25], ["Ba", "8g", 0.2248, 0, 0], ["Cu", "8i", 0, 0, 0.3312], ["As", "8i", 0, 0, 0.1744], ["As", "16m", 0, 0.2099, 0.4161]], "relaxed_in": "r²SCAN+rVV10", "starting_structure": "a calculated one from the Alexandria database"}, "values": {"band_gap_eV": 0.0}, "ground_state": {"method": "r²SCAN+rVV10", "program": "dft", "energy_above_hull_meV_per_atom": 57, "band_gap_eV": 0.0, "magnetic_order": "none"}, "run_times": {"this_property": ["HSE06 single point with band energies (12 atoms, 45 k-points, bands at 11 k-points): 39 s on 16 vCPUs (AMD EPYC)."]}}